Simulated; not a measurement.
{"formula": "Y5Te", "space_group": "P4/mmm", "property": "magnetic moments under pressure", "method": {"name": "r²SCAN, from cells of slightly less and more volume with the shape and atoms relaxed, at 0 K", "program": "dft", "known_error": "In our tests of r²SCAN on three strongly magnetic metals, the net moment's fall with pressure was within 12% of the measured one in two of them, but three times too small in YFe₂, and in 29 crystals whose d ln m/d ln V was 1 or more, another meta-GGA found no magnetic order in half, and typically differed by a factor of two in the rest."}, "notes": ["The values leave out spin–orbit coupling.", "The remaining notes are on the crystal's structure and ground state.", "r²SCAN can give a metal moments that are too large, or that the real one lacks, and can choose the wrong order."], "structure": {"cell": {"a": 3.887, "c": 12.347}, "sites": [["Y", "1a", 0, 0, 0], ["Y", "2g", 0, 0, 0.3594], ["Y", "2h", 0.5, 0.5, 0.1818], ["Te", "1d", 0.5, 0.5, 0.5]], "relaxed_in": "r²SCAN", "starting_structure": "a calculated one from the Alexandria database"}, "values": {"log_moment_slope_with_log_volume": 0.82, "hydrostatic_bulk_modulus_GPa": 46.4}, "ground_state": {"method": "r²SCAN", "program": "dft", "energy_above_hull_meV_per_atom": 109, "magnetic_order": "antiferromagnetic"}, "notes_on_the_results": {"notes": ["With 2% less and more volume (steps of 0.02 in ln V), and the shape and atoms relaxed, in the same magnetic order, the pressure changes by +0.96 and −0.89 GPa, which is a bulk modulus of 46.4 GPa. Each 1% of volume changes a by 0.20% and c by 0.60%.", "The integral of the spin density's size, which is 0.56 μB per atom, changes by −1.72% when squeezed and by +1.56% when stretched, so d ln m/d ln V is 0.82."]}, "run_times": {"this_property": ["r²SCAN relaxation in a fixed cell, 5 runs (6 atoms, 486 k-points, spin-polarised): from 21 s (1 step) to 55 s (3 steps) on 16 vCPUs (Intel Xeon), summing to 3.0 min."]}}